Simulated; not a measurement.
{"formula": "LiV2O2F3", "space_group": "Cc", "property": "magnetic ground state among collinear orders", "method": {"name": "r²SCAN+U (U = 1 eV on V)", "program": "dft", "known_error": "On oxides and halides with a U in our tests, it told rightly whether a magnet has a net moment or is an antiferromagnet in 158 of 184, missed measured ordered moments by 0.3 μB on average, and gave an order to 10 of 11 that really have none. Its competing phases and elements may have used any of our builds. Put on one zero, their energies agreed within 0.13 meV per atom in nine of ten, but about one magnetic run in fifty ended in another state."}, "notes": ["The moments are spins alone, and a site's is that within a sphere whose radius is about 0.4 of its atom's shortest bond.", "A label such as V1 counts that element's sites, in the structure's order.", "In our tests on five chlorides and bromides, the gap in r²SCAN with a U was up to 1.5 eV too narrow. We have tested no fluoride, whose gap may be several eV too narrow."], "caution": "Some of these results are doubtful; see the notes after them.", "values": {"magnetic_order": "antiferromagnetic", "kind_of_order_is_decided_in_this_method": true, "net_moment_μB_per_formula_unit": 0.0, "site_moments_μB": {"V1": [1.53, -1.53], "V2": [1.55, -1.55], "O2": [0.07, -0.07]}, "list_of_orders": [{"order": "the ground state's order (spins opposed in none of the V1–V2 pairs at 2.98 Å, all at 3.84 Å and all at 5.02 Å)", "energy_meV_per_magnetic_atom": -1.6}, {"order": "parallel spins", "energy_meV_per_magnetic_atom": 0}, {"order": "spins opposed in all of the V1–V2 pairs at 2.98 Å, all at 3.84 Å and none at 5.02 Å", "energy_meV_per_magnetic_atom": 25}, {"order": "spins opposed in all of the V1–V2 pairs at 2.98 Å, none at 3.84 Å and all at 5.02 Å", "energy_meV_per_magnetic_atom": 27}]}, "structure": {"cell": {"a": 10.481, "b": 5.035, "c": 7.033, "beta": 111.12}, "sites": [["Li", "4a", 0, 0.1156, 0], ["V", "4a", 0.1714, 0.4882, 0.8957], ["V", "4a", 0.2801, 0.0051, 0.1468], ["O", "4a", 0.1711, 0.3268, 0.157], ["O", "4a", 0.2632, 0.1634, 0.8788], ["F", "4a", 0.0987, 0.1788, 0.4834], ["F", "4a", 0.3517, 0.3302, 0.5641], ["F", "4a", 0.4725, 0.1544, 0.2772]], "relaxed_in": "r²SCAN+U (U = 1 eV on V)", "starting_structure": "a calculated one from the Materials Project"}, "ground_state": {"method": "r²SCAN+U", "program": "dft", "energy_above_hull_meV_per_atom": 59}, "notes_on_the_results": {"notes": ["By their coarse meshes of k-points, the list's energies can be several meV off.", "Learned potentials relaxed some other structures of this formula and put them higher, and DFT didn't calculate them, so one may still be lower.", "Spins are parallel out to 3.52 Å, and opposed in all of the V1–V2 pairs at 3.84 Å and in all at 5.02 Å. The spins form (100) layers 1.1 to 3.8 Å apart, two up and two down.", "This is the lowest state found from 14 collinear starts. The list's distances and energies, per V, are from rougher runs with fewer k-points, on the structure relaxed from parallel spins. With the full k-points, and relaxed only where that promised a gain, this state lies 1.6 meV per V below parallel spins. Relaxing this order promised next to no gain, so its structure is the one to which the parallel start relaxed. The list leaves out further states, from +28 up.", "The electrons with a U may settle in several states, and this is the lowest that a search found in this cell."]}}